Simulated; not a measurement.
{"formula": "NiRh5Zn2B2", "space_group": "P4/mbm", "property": "Bader charges", "method": {"name": "r²SCAN, with Bader's analysis of the density", "program": "our DFT code", "known_error": "In our tests on over 100 crystals, our DFT code's and VASP's mean charges of an element differed by 0.01 e in the median, and by about 0.3 e at most, in perchlorates, where our DFT code's match a calculation with all the electrons."}, "notes": ["A Bader charge is not an oxidation state: in a salt it's usually smaller, and in an alloy it also counts how the atoms share the space.", "Our own script averages the atoms' charges, and gives any maximum of the density on a bond between two like atoms of a non-metal or metalloid to those atoms.", "Electrons between the atoms, as in an electride, count as an atom's unless the density has a maximum there.", "The remaining notes are on the crystal's structure and ground state.", "r²SCAN can give a metal moments that are too large, or that the real one lacks, and can choose the wrong order."], "structure": {"cell": {"a": 9.233, "c": 2.838}, "sites": [["Ni", "2a", 0, 0, 0], ["Rh", "2c", 0, 0.5, 0.5], ["Rh", "8j", 0.0729, 0.2125, 0.5], ["Zn", "4g", 0.1769, 0.6769, 0], ["B", "4g", 0.3719, 0.8719, 0]], "relaxed_in": "r²SCAN", "starting_structure": "a calculated one from the Alexandria database"}, "values": {"mean_charges_e": {"Ni": 0.14, "Rh": -0.34, "Zn": 0.65, "B": 0.12}, "mean_basin_volumes_Å3": {"Ni": 10.6, "Rh": 15.1, "Zn": 11.0, "B": 6.4}}, "ground_state": {"method": "r²SCAN", "program": "our DFT code", "energy_above_hull_meV_per_atom": 62, "magnetic_order": "ferromagnetic"}, "run_times": {"this_property": ["Our DFT code, r²SCAN single point with Bader charges (20 atoms, 352 k-points, spin-polarised): 84 s on 16 vCPUs (Intel Xeon)."]}}